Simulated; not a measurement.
{"formula": "GdOsB4", "space_group": "Pbam", "property": "altermagnetism and spin splitting", "method": {"name": "r²SCAN", "program": "dft", "known_error": "Its classing of a given order agreed with a second analysis for all 137 antiferromagnets in our tests, so it is as sure as the calculated order and structure."}, "notes": ["These values belong to the calculated collinear order, which may well not be the real one, and another order would have others.", "The values leave out spin–orbit coupling.", "The remaining notes are on the crystal's structure and ground state.", "r²SCAN can choose the wrong magnetic order in a metal."], "caution": "Some of these results are doubtful; see the notes after them.", "values": {"is_altermagnet": false, "largest_spin_moment_within_a_sphere_μB": 6.93, "best_other_order_less_best_altermagnet_meV_per_magnetic_atom": -2.9}, "structure": {"cell": {"a": 5.985, "b": 11.583, "c": 3.581}, "sites": [["Gd", "4g", 0.1276, 0.1501, 0], ["Os", "4g", 0.1398, 0.407, 0], ["B", "4h", 0.0254, 0.6904, 0.5], ["B", "4h", 0.1118, 0.5462, 0.5], ["B", "4h", 0.1378, 0.9697, 0.5], ["B", "4h", 0.2131, 0.8149, 0.5]], "relaxed_in": "r²SCAN", "starting_structure": "a calculated one from the Materials Project"}, "ground_state": {"method": "r²SCAN", "program": "dft", "energy_above_hull_meV_per_atom": 0, "magnetic_order": "antiferromagnetic", "kind_of_order_is_decided_in_this_method": false}, "notes_on_the_results": {"notes": ["In the calculated order, spins are parallel out to 3.58 Å, and opposed in all of the Gd–Gd pairs at 3.78 Å and in all at 3.80 Å. The real crystal's pattern can be another.", "It isn't an altermagnet, since an inversion takes one spin's atoms to the other's, which makes the two spins' bands the same at every k-point. Of the orders that were searched, the best altermagnet lies within 4 meV per Gd of it, which is too close to rank. That compares the best order of each sort on the structure and k-points of the search's rougher runs, and so leaves out what each gains by relaxing.", "The remaining notes are on the crystal's structure and ground state.", "The magnetic order is undecided, since the lowest states are too close to rank with confidence."]}}